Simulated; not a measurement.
{"formula": "Te", "space_group": "R-3", "property": "point defect", "of": {"defect": "Sb on Te's site"}, "method": {"name": "HSE06 supercell at one k-point, with the atoms held where r²SCAN+rVV10 left them after a search in PBEsol, and corrected for its size", "program": "VASP 6.6.1, with our DFT code for the band gap and the permittivities, and pydefect 0.10.1 for the correction"}, "notes": ["Charges from +1 to −1 were calculated, in a supercell of 48 atoms whose images lie 12.2 Å apart. There, at one mean-value k-point, away from Γ, VASP relaxed ten defect structures with PBEsol, and then, with r²SCAN+rVV10, the best at each charge that the defect held. A relaxation stops, often at its first step in the second functional, once it is predicted to gain under 4 meV more in the first or 8 meV in the second, and that gain is counted. One that runs out of steps may have up to 50 meV left. The size correction (after Kumagai and Oba) uses a static permittivity of 20 to 68 by axis.", "Only the nearest neighbours are listed, so longer bonds may be left out.", "A shallow level's depth isn't the hybrid's own, since the model takes its mass and permittivity from the study in r²SCAN.", "The remaining notes are on the crystal's structure and ground state.", "Without spin–orbit coupling, a narrow gap in r²SCAN+rVV10 of a compound of Sb, Te, Hg or Tl can be too wide as well as too narrow."], "structure": {"cell": {"a": 12.228, "c": 4.813}, "sites": [["Te", "18f", 0.0377, 0.2191, 0.1476]], "relaxed_in": "r²SCAN+rVV10", "starting_structure": "a calculated one from the Alexandria database"}, "values": {"host_band_gap_eV": 0.89, "stable_charges": [0, -1], "transition_levels": [{"charges": "0/-1", "above_valence_band_eV": 0.0, "below_conduction_band_eV": 0.89, "kind": "shallow acceptor"}]}, "ground_state": {"method": "r²SCAN+rVV10", "program": "our DFT code", "energy_above_hull_meV_per_atom": 27, "magnetic_order": "none"}, "notes_on_the_results": {"notes": ["VASP then ran HSE06 on two of the defect's structures and on the perfect cell, with the atoms held. Those are the states that were stable in r²SCAN or might become so, and the hybrid hasn't tested any other charge. The valence-band top is the perfect cell's highest level, moved by r²SCAN's step from its k-point to the true top, and the gap of 0.9 eV is HSE06's by our DFT code. These values leave out spin–orbit coupling, which narrows the ground state's gap by 0.02 eV.", "As the Fermi level rises through the gap, the defect's charge goes from 0 to −1. (0/−1) is shallow: no deeper state of its hole was found, and a hydrogen-like model with a calculated band mass of 0.22 free-electron masses binds it by under 0.01 eV. No positive state was found to be stable in the gap (though the crossing (+1/−1) lies only 0.02 eV inside the valence band).", "Counting from the valence-band top, the study from r²SCAN+rVV10's energies, in the same gap, has (+1/−1) at 0.06 eV.", "At a charge of −1, it has 5 Te at 2.85 to 3.40 Å, where Te had 5 Te at 2.86 to 3.48 Å.", "The remaining notes are on the crystal's structure and ground state.", "The crystal lies 27 meV per atom above another structure of this formula, a measured one (COD 9008580) in space group P3_221, whose strongest bonds, judged by their lengths, form chains."], "on_the_method": {"known_error": "Only two deep acceptors' levels were checked, which were 0.06 and 0.13 eV deeper than measured."}}, "run_times": {"this_property": ["Our DFT code, r²SCAN single point, 2 runs (6 atoms): 6 s (54 k-points) and 9 s (200 k-points) on 4 vCPUs (AMD EPYC).", "Our DFT code, r²SCAN single point with band energies, 6 runs (6 atoms, 112 k-points): from 7 s (bands at 23 k-points) to 18 s (bands at 135 k-points) on 4 vCPUs (AMD EPYC), summing to 63 s.", "Our DFT code, HSE06 single point with band energies (6 atoms, 112 k-points, bands at 12 k-points): 2.9 min on 16 vCPUs (AMD EPYC).", "Our DFT code, r²SCAN single point with band energies (6 atoms, 112 k-points, bands at 4 k-points): 7 s on 4 vCPUs (AMD EPYC).", "Our DFT code, r²SCAN DFPT Γ-point phonons, permittivity and Born charges with their ground state (6 atoms, 200 k-points, 2,048-point k-mesh for the density and further k-points of its own for the field's response): 2.1 min on 16 vCPUs (AMD EPYC).", "pydefect, finite-size charge corrections, 11 runs: 2 s each on 4 vCPUs (Intel Xeon), summing to 22 s.", "Its runs, timed or not, include those on the perfect crystal, and the semilocal search for the defect's structures."]}}